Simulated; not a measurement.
{"formula": "Ag7PbP3S12", "space_group": "P2_1/c", "property": "relaxed structure and ground state", "method": {"name": "PBEsol", "program": "VASP 6.6.1", "in_general": "The crystal is relaxed with density functional theory in VASP, a plane-wave PAW code, using PBEsol, a GGA functional, with spin. DFT starts from a learned potential's guess (PET-MAD or PET-OMat) where that lies near the starting structure, and from the starting structure too where the guess goes far. A few collinear magnetic orders are tried wherever a moment survives, and the relaxation keeps the starting symmetry unless such an order lowers it. All this is at 0 K, for perfectly ordered crystals, without zero-point energy, spin–orbit coupling, a Hubbard U or long-range dispersion forces. VASP gives the energies, forces and stresses, and our own optimiser moves the atoms and the cell, with the stress corrected for the finite cutoff.", "caveats": ["Spin–orbit coupling, which is left out, may narrow this gap. In our tests on 186 insulators with lead, pooled over methods from PBE and r²SCAN to hybrids and G₀W₀, it took 0.3 eV off the gap in the median, and up to 1.4."]}, "structure": {"cell": {"a": 10.68, "b": 9.755, "c": 21.001, "beta": 119.01}, "sites": [["Ag", "4e", 0.0229, 0.1094, 0.4255], ["Ag", "4e", 0.0357, 0.6072, 0.5636], ["Ag", "4e", 0.3261, 0.1142, 0.2432], ["Ag", "4e", 0.3303, 0.7123, 0.0816], ["Ag", "4e", 0.3531, 0.6384, 0.9128], ["Ag", "4e", 0.3808, 0.5125, 0.5292], ["Ag", "4e", 0.3762, 0.1002, 0.7524], ["Pb", "4e", 0.0692, 0.5262, 0.284], ["P", "4e", 0.0267, 0.7462, 0.416], ["P", "4e", 0.3116, 0.7441, 0.7292], ["P", "4e", 0.3368, 0.2478, 0.4053], ["S", "4e", 0.0884, 0.2485, 0.696], ["S", "4e", 0.1139, 0.2515, 0.0443], ["S", "4e", 0.1182, 0.2355, 0.3505], ["S", "4e", 0.14, 0.5602, 0.4346], ["S", "4e", 0.1788, 0.6009, 0.9591], ["S", "4e", 0.1939, 0.7103, 0.7815], ["S", "4e", 0.2392, 0.5827, 0.1634], ["S", "4e", 0.284, 0.5839, 0.6577], ["S", "4e", 0.3822, 0.0653, 0.8705], ["S", "4e", 0.4116, 0.2459, 0.0154], ["S", "4e", 0.4317, 0.0907, 0.3778], ["S", "4e", 0.4779, 0.2443, 0.1942]], "relaxed_in": "PBEsol", "starting_structure": "a measured one from the Crystallography Open Database", "before_relaxation": {"space_group": "P2_1/c", "cell": {"a": 10.74, "b": 9.899, "c": 21.078, "beta": 118.68}, "sites": [["Ag", "4e", 0.0198, 0.1054, 0.4298], ["Ag", "4e", 0.0321, 0.6089, 0.5712], ["Ag", "4e", 0.3215, 0.1099, 0.2414], ["Ag", "4e", 0.3365, 0.6953, 0.0858], ["Ag", "4e", 0.3581, 0.6426, 0.9187], ["Ag", "4e", 0.3824, 0.5097, 0.5307], ["Ag", "4e", 0.3886, 0.1053, 0.7566], ["Pb", "4e", 0.0662, 0.5434, 0.2809], ["P", "4e", 0.0272, 0.7434, 0.417], ["P", "4e", 0.3133, 0.7493, 0.732], ["P", "4e", 0.3305, 0.2486, 0.4052], ["S", "4e", 0.0863, 0.2434, 0.6935], ["S", "4e", 0.1126, 0.2418, 0.0444], ["S", "4e", 0.115, 0.2376, 0.3516], ["S", "4e", 0.1424, 0.567, 0.4332], ["S", "4e", 0.173, 0.6031, 0.9599], ["S", "4e", 0.1973, 0.7095, 0.7837], ["S", "4e", 0.2389, 0.5788, 0.1696], ["S", "4e", 0.286, 0.5947, 0.66], ["S", "4e", 0.3788, 0.0693, 0.8726], ["S", "4e", 0.4021, 0.2494, 0.0137], ["S", "4e", 0.4211, 0.092, 0.3771], ["S", "4e", 0.4795, 0.2376, 0.1927]]}}, "values": {"volume_Å3_per_atom": 20.8, "density_g_per_cm3": 5.0, "formation_energy_eV_per_atom": -0.228, "band_gap_eV": 1.54, "least_direct_gap_eV": 1.54, "magnetic_order": "none"}, "measured": ["The calculation began from the structure of COD 4344998 (Fan et al., Inorganic Chemistry, 2017, doi:10.1021/acs.inorgchem.6b02667)."], "notes_on_the_results": {"notes": ["Relaxed Ag₇PbP₃S₁₂: space group P2_1/c, 92 atoms in the primitive cell, 20.80 Å³ per atom, 5.00 g/cm³", "Neighbours: Ag1 and Ag3 have 4 S at 2.49 to 2.63 Å and 1 Ag at 2.83 to 2.87 Å [AgS₄, with angles of 91 to 124°]. Ag2 and Ag6 have 5 S (3 at 2.41 to 2.58 and 2 at 3.35 to 3.42 Å) and 2 Ag at 2.87 to 3.33 Å [more S from 3.60 Å]. Ag4 has 4 S at 2.53 to 2.74 Å and 1 Ag at 3.05 Å [AgS₄, with angles of 75 to 134°]. Ag5 has 4 S at 2.49 to 2.62 Å [AgS₄, with angles of 94 to 124°]. Ag7 has 5 S (3 at 2.47 to 2.50 and 2 at 3.07 to 3.18 Å) and 1 Ag at 2.83 Å [1 more S at 3.64 Å]. Pb has 8 S at 2.89 to 3.37 Å [1 more S at 3.80 Å]. P1, P2 and P3 have 4 S at 2.04 to 2.11 Å. S1 has 1 P at 2.06 Å, 2 Ag at 2.60 and 3.07 Å and 2 Pb at 2.92 and 3.32 Å. S2, S10 and S12 have 1 P at 2.04 to 2.05 Å and 2 Ag at 2.48 to 2.63 Å. S3 has 1 P at 2.05 Å, 2 Ag at 2.57 and 3.35 Å and 2 Pb at 3.09 and 3.27 Å. S4 and S9 have 1 P at 2.11 Å, 2 Ag at 2.41 to 2.50 Å and 1 Pb at 2.89 to 3.06 Å. S5, S7 and S11 have 1 P at 2.06 to 2.08 Å and 3 Ag at 2.48 to 2.67 Å. S6 has 1 P at 2.06 Å, 1 Ag at 2.54 Å (P–S–Ag 111°) and 2 Pb at 2.91 and 3.37 Å. S8 has 1 P at 2.09 Å and 5 Ag (3 at 2.43 to 2.74 and 2 at 3.18 to 3.40 Å). The shortest Ag–P distance is 3.23 Å, Pb–P 3.70 Å and Ag–Pb 3.85 Å.", "DFT ends in this structure both from the starting structure and from a learned potential's guess.", "Formation energy: −0.228 eV per atom, from fcc Ag (space group Fm-3m), fcc Pb (space group Fm-3m), black P (space group Cmce; measured enthalpies usually start from red P or else from white P, which lies higher) and orthorhombic S₈ (space group Fddd).", "Magnetism: no moments survive from a start with parallel spins.", "Band gap (PBEsol): 1.54 eV, direct, at the zone-boundary point k = (0.5, 0, 0). Spin–orbit coupling, which is left out, may narrow this gap. In our tests on 186 insulators with lead, pooled over methods from PBE and r²SCAN to hybrids and G₀W₀, it took 0.3 eV off the gap in the median, and up to 1.4. Here k is in the reciprocal axes of the conventional cell."]}, "run_times": {"this_calculation": ["The learned potential PET-MAD, first guess at the structure, which DFT may not use (92 atoms): 18 s on 4 vCPUs (Intel Xeon).", "VASP, PBEsol single point, 3 runs (92 atoms): from 33 min (4 k-points, spin-polarised, light settings) to 41 min (12 k-points) on 32 vCPUs, summing to 1.9 h.", "The learned potential PET-OMat, finite-difference Hessian to precondition DFT's relaxation, 2 runs (92 atoms): 29 to 41 s each on 4 vCPUs.", "VASP, PBEsol relaxation, 2 runs (92 atoms, 4 k-points, 7 steps): 1.7 to 2.1 h each on 32 vCPUs.", "VASP, PBEsol single point with band energies (92 atoms, 8 k-points, bands at 56 k-points): 4.4 h on 32 vCPUs (Intel Xeon).", "Together these used 324 vCPU-hours."]}}